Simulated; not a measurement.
{"formula": "VFe14Ga", "space_group": "Cmmm", "property": "plasma frequency and Fermi velocity", "method": {"name": "r²SCAN", "program": "The DFT code and BoltzTraP2 26.3.1", "known_error": "In our tests on 28 metals, its plasma frequencies missed the measured ones by 13% in the median and were mostly too high, most of all in the magnets Fe and FeSn, at 1.7 and 2.6 times the measured."}, "notes": ["BoltzTraP2 interpolated the bands from 1281 irreducible k-points. The sums over the Fermi surface are at 300 K, without spin–orbit coupling. The plasma frequency is Drude's, unscreened. All electrons are taken to have one mean free path λ, which isn't calculated. Correlations that make electrons heavier are left out.", "These are the figures of the magnetic order that is given, and can change much with that order.", "The remaining notes are on the crystal's structure and ground state.", "r²SCAN puts the magnetic metals Cr, Fe and Co too low in energy beside many of their compounds, so one that has been made can seem unstable, most of all where that element is among its competing phases.", "r²SCAN can give a metal moments that are too large, or that the real one lacks, and can choose the wrong order."], "structure": {"cell": {"a": 5.825, "b": 8.094, "c": 8.091}, "sites": [["V", "2a", 0, 0, 0], ["Fe", "2c", 0.5, 0, 0.5], ["Fe", "2d", 0, 0, 0.5], ["Fe", "4e", 0.25, 0.25, 0], ["Fe", "4f", 0.25, 0.25, 0.5], ["Fe", "8n", 0, 0.2524, 0.2501], ["Fe", "8o", 0.2464, 0, 0.2543], ["Ga", "2b", 0.5, 0, 0]], "relaxed_in": "r²SCAN", "starting_structure": "a calculated one from the Alexandria database"}, "values": {"plasma_frequency_eV": 3.86, "rms_fermi_velocity_1e5_m_per_s": 3.93, "resistivity_times_mean_free_path_1e-16_ohm_m2": 15.3, "lowest_plasma_frequency_eV": 3.66, "highest_plasma_frequency_eV": 4.09, "resistivity_times_mean_free_path_along_best_axis_1e-16_ohm_m2": 13.0, "resistivity_times_mean_free_path_along_worst_axis_1e-16_ohm_m2": 17.9, "spin_polarisation_of_current_percent": 53}, "ground_state": {"method": "r²SCAN", "program": "dft", "energy_above_hull_meV_per_atom": 11, "magnetic_order": "ferrimagnetic"}, "notes_on_the_results": {"notes": ["The plasma frequency is 4.09 eV along a, 3.82 along c and 3.66 along b, with a root mean square of 3.86.", "The resistivity times λ is 13.0 × 10⁻¹⁶ Ω m² along a, 15.8 along c and 17.9 along b, with a harmonic mean of 15.3.", "The mean plasma frequency is 3.38 eV for the majority spin and 1.87 eV for the minority spin, which add in squares. In these sums the two spins have 0.18 and 0.26 states per eV and atom, with root-mean-square velocities of 5.40 and 2.46 × 10⁵ m/s. With one relaxation time, the current's spin polarisation is 53%, in favour of the majority spin."]}, "run_times": {"this_property": ["r²SCAN single point with band energies, 15 runs (16 atoms, 1,152 k-points, spin-polarised): from 62 s (bands at 78 k-points) to 2.4 min (bands at 160 k-points) on 16 vCPUs (AMD EPYC), summing to 22 min.", "BoltzTraP2, band interpolation and Boltzmann transport, 4 runs (16 atoms, 24 bands): from 8 s (78 irreducible k-points) to 25 s (1,281 irreducible k-points) on 4 vCPUs (AMD EPYC), summing to 62 s.", "Together these used 5.9 vCPU-hours."]}}